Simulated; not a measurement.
{"formula": "CoPdGe2", "space_group": "Pmc2_1", "property": "orbital make-up of the electronic states", "method": {"name": "r²SCAN, with Löwdin's projections of the states", "program": "our DFT code", "known_error": "In our tests on 61 crystals, our DFT code and VASP agreed within 0.05 eV on a centre and 1 point on a share nine times in ten, but another choice of orbitals often changes a share by 10 to 60% of itself, and typically moves a centre by 0.1 eV, or by 0.3 for an early metal's d and 0.7 for a metal's p."}, "notes": ["Our DFT code projects the states on free atoms' orbitals, made orthogonal by Löwdin's method, and our own script averages over energy, so counts and shares are approximate.", "A shell's centre is the mean energy of the middle 80% of its filled states, over all its element's atoms, and its marks are the means around their 10% and 90% points. Its count includes its share of the bonds, so a formally empty shell has one too.", "Energies are from the Fermi level, and states are counted down to −12 eV, or −17 for Ge 4s and Ge 4p. A shell may have gaps between its marks, so its centre is a mean and needn't be a level. Weight in a distant band can pull a mark far out, and the centre too.", "Densities of states are of both spins, and are converged to about 5%, except beside narrow peaks and in dips. Those at the Fermi level are averaged over about 0.1 eV, so beside a steep edge they take in its tail.", "The rest of the states lies in shells that aren't named, such as most elements' outer s, or in no orbital, as between the atoms. Most metals' empty p shells aren't projected on, so their neighbours' counts and shares take in part of that weight.", "The remaining notes are on the crystal's structure and ground state.", "r²SCAN puts the magnetic metals Cr, Fe and Co too low in energy beside many of their compounds, so one that has been made can seem unstable, most of all where that element is among its competing phases."], "caution": "The crystal's structure or ground state is in some doubt; see the notes after the results.", "values": {"filled_shells": {"Co 3d": {"electrons_per_atom": 8.0, "centre_eV": -2.02, "lower_mark_eV": -4.0, "upper_mark_eV": -0.8}, "Pd 4d": {"electrons_per_atom": 9.2, "centre_eV": -3.93, "lower_mark_eV": -5.9, "upper_mark_eV": -2.1}, "Ge 4s": {"electrons_per_atom": 1.5, "centre_eV": -8.98, "lower_mark_eV": -11.5, "upper_mark_eV": -3.4}, "Ge 4p": {"electrons_per_atom": 2.7, "centre_eV": -3.86, "lower_mark_eV": -7.8, "upper_mark_eV": -1.1}}, "states_at_the_fermi_level_per_eV_per_atom": 0.15, "mean_states_per_eV_per_atom_in_ranges_from_the_fermi_level": {"−1.5 to 0 eV": 0.74, "−0.3 to 0 eV": 0.12, "0 to 0.3 eV": 0.35, "0 to 1.5 eV": 0.38}, "shares_at_the_fermi_level_percent": {"Co 3d": 44, "Ge 4p": 34, "Pd 4d": 11, "Ge 4s": 6, "the rest": 5}, "states_at_the_fermi_level_per_eV_per_atom_of_its_element": {"Co 3d": 0.26, "Pd 4d": 0.065, "Ge 4s": 0.018, "Ge 4p": 0.1}}, "structure": {"cell": {"a": 3.47, "b": 6.158, "c": 5.435}, "sites": [["Co", "2a", 0, 0.0458, 0], ["Pd", "2b", 0.5, 0.4374, 0.0036], ["Ge", "2a", 0, 0.3075, 0.3179], ["Ge", "2b", 0.5, 0.1456, 0.6974]], "relaxed_in": "r²SCAN", "starting_structure": "a calculated one, made by putting other elements into a structure from the Materials Project or the Crystallography Open Database and relaxing it with the learned potential PET-OMat"}, "ground_state": {"method": "r²SCAN", "program": "our DFT code", "energy_above_hull_meV_per_atom": 10, "magnetic_order": "antiferromagnetic"}, "notes_on_the_results": {"notes": ["Within 1.5 eV of the Fermi level the density of states, per eV and atom and averaged over about 0.1 eV, is highest (1.40) at −1.30 eV. Within 1.5 eV of the Fermi level it is lowest (0.11) at −0.10 eV.", "The remaining notes are on the crystal's structure and ground state.", "DFT often gives a metal weak moments that the real one lacks, so this one's may not be real."]}, "run_times": {"this_property": ["Our DFT code, r²SCAN single point with density of states, 2 runs (16 atoms, 210 k-points, 1,320-point k-mesh for the density of states, spin-polarised): 2.4 min each on 16 vCPUs (AMD EPYC)."]}}